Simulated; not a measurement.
{"formula": "Cu3AuGe", "space_group": "Cmcm", "property": "Mössbauer parameters", "of": {"nucleus": "197Au"}, "method": {"name": "r²SCAN", "program": "dft", "known_error": "Those of linear gold(I) were 11 to 38% too small, and those of square-planar gold(III) up to 1.9 mm/s off, most of all where the measured one is near zero."}, "notes": ["Spin–orbit coupling is left out, which can move the gradients at and beside Au. In our tests it moved some heavy elements' by next to nothing, and Bi's in Bi₂Se₃ by over half.", "Where the asymmetry is near 1, the signs and Vzz's axis say little."], "structure": {"cell": {"a": 3.899, "b": 13.075, "c": 5.408}, "sites": [["Cu", "4c", 0, 0.2024, 0.25], ["Cu", "8f", 0, 0.3817, 0.5028], ["Au", "4c", 0, 0.0064, 0.25], ["Ge", "4c", 0, 0.8082, 0.25]], "relaxed_in": "r²SCAN", "starting_structure": "a calculated one from the Alexandria database"}, "values": {"sites": {"Au": {"isomer_shift_mm_per_s": null, "quadrupole_splitting_mm_per_s": 1.08, "Vzz_1e21_V_per_m2": 9.0, "asymmetry": 0.92, "Vzz_axis": "along a"}}}, "ground_state": {"method": "r²SCAN", "program": "dft", "energy_above_hull_meV_per_atom": 89, "magnetic_order": "none"}, "notes_on_the_results": {"notes": ["The parameters are for atoms at rest. Velocities are for the γ ray of 77.3 keV. The splitting has the sign of eQVzz, for the ground level's tabulated quadrupole moment Q of +547 mb (Stone, IAEA, INDC(NDS)-0833, 2021).", "At Au the isomer shift comes out as +1.36 mm/s.", "By Löwdin's projections in the DFT code, Au's d orbitals hold 9.71 electrons, and dxy + dx²−y² − (dxz + dyz)/2 − dz² is −0.06, with z along the axis of Vzz. These counts move charge from anions to cations, so they compare only between sites with like neighbours, and to about 0.03 electron. A positive imbalance makes Vzz more positive, but uneven p orbitals, which aren't counted, often outweigh it.", "The isomer shift is against a source in Pt, from the density at the nucleus by a straight line that is fitted to the measured shifts of 12 sites. It misses those by nearly a fifth of their range, so the shift isn't given as a value."]}, "run_times": {"this_property": ["r²SCAN single point with electric field gradients (10 atoms, 2,940 k-points): 48 s on 16 vCPUs (Intel Xeon).", "r²SCAN single point with electric field gradients on a coarser k-mesh as a check (10 atoms, 1,440 k-points): 97 s on 4 vCPUs (Intel Xeon).", "r²SCAN single point (10 atoms, 756 k-points): 32 s on 4 vCPUs (AMD EPYC).", "Together these used 21 vCPU-minutes."]}}